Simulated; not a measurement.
{"formula": "Mg3Cu4Ge2", "space_group": "P-62m", "property": "electric field gradients and quadrupole couplings", "method": {"name": "r²SCAN", "program": "dft", "known_error": "In our tests on 74 crystals, 83 quadrupole couplings of various elements lay typically 10% from the measured ones, and within 25% four times in five, though small ones can be far off."}, "notes": ["The gradients are for atoms at rest. Vzz is the tensor's principal value of largest size. A coupling is the size of eQVzz/h, for the isotope's tabulated quadrupole moment Q (Stone, IAEA, INDC(NDS)-0833, 2021). A site's number counts its element's sites in the structure's order."], "caution": "Some of these results are doubtful; see the notes after them.", "structure": {"cell": {"a": 6.302, "c": 4.045}, "sites": [["Mg", "3f", 0.4178, 0, 0], ["Cu", "1a", 0, 0, 0], ["Cu", "3g", 0.7677, 0, 0.5], ["Ge", "2d", "1/3", "2/3", 0.5]], "relaxed_in": "r²SCAN", "starting_structure": "a calculated one from the Alexandria database"}, "values": {"sites": {"Mg": {"Vzz_1e21_V_per_m2": -0.1, "asymmetry": 0.46, "isotope": "25Mg", "quadrupole_coupling_size_MHz": 0.483, "highest_NQR_line_MHz": 0.14}, "Cu1": {"Vzz_1e21_V_per_m2": -5.55, "asymmetry": 0.0, "Vzz_axis": "along c", "isotope": "63Cu", "quadrupole_coupling_size_MHz": 29.5, "highest_NQR_line_MHz": 14.8}, "Cu2": {"Vzz_1e21_V_per_m2": -2.8, "asymmetry": 0.89, "Vzz_axis": "at right angles to c", "isotope": "63Cu", "quadrupole_coupling_size_MHz": 14.9, "highest_NQR_line_MHz": 8.37}, "Ge": {"Vzz_1e21_V_per_m2": -2.37, "asymmetry": 0.0, "isotope": "73Ge", "quadrupole_coupling_size_MHz": 11.2, "highest_NQR_line_MHz": 1.87}}}, "ground_state": {"method": "r²SCAN", "program": "dft", "energy_above_hull_meV_per_atom": 99, "magnetic_order": "none"}, "notes_on_the_results": {"notes": ["By Löwdin's projections, Cu1's d orbitals hold 9.85 electrons, and dxy + dx²−y² − (dxz + dyz)/2 − dz² is +0.03, with z along the axis of Vzz; Cu2's d orbitals hold 9.76 electrons, and dxy + dx²−y² − (dxz + dyz)/2 − dz² is +0.04, with z along the axis of Vzz. These counts move charge from anions to cations, so they compare only between sites with like neighbours, and to about 0.03 electron. A positive imbalance makes Vzz more positive, but uneven p orbitals, which aren't counted, often outweigh it.", "At Mg and Ge, a coarser mesh of k-points may change the gradient by up to a quarter, or by 0.04 × 10²¹ V/m² where it is small.", "Where the asymmetry is near 1, Vzz's sign and axis say little."]}, "run_times": {"this_property": ["r²SCAN single point with electric field gradients (9 atoms, 3,380 k-points): 21 s on 16 vCPUs (AMD EPYC).", "r²SCAN single point with electric field gradients (9 atoms, 1,600 k-points): 44 s on 4 vCPUs (AMD EPYC).", "r²SCAN single point (9 atoms, 768 k-points): 35 s on 4 vCPUs (AMD EPYC).", "Together these used 11 vCPU-minutes."]}}